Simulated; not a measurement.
{"formula": "Bi3In5S12", "space_group": "C2/m", "property": "point defect", "of": {"defect": "Sn on Bi's site", "site": ["Bi", "4i", 0.447, 0, 0.2903]}, "method": {"name": "r²SCAN supercell at one k-point, searched from several starting structures in PBEsol, corrected for its size, and set against HSE06's band edges", "program": "VASP 6.6.1, with our DFT code for the band edges and the permittivity, and pydefect 0.10.1 for the correction"}, "notes": ["Only the nearest neighbours are listed, so longer bonds may be left out.", "The remaining notes are on the crystal's structure and ground state.", "With spin–orbit coupling a gap in r²SCAN is usually too narrow, so it needn't be nearer the real one than the gap without."], "caution": "Some of these results are doubtful; see the notes after them.", "structure": {"cell": {"a": 33.42, "b": 3.893, "c": 14.465, "beta": 90.37}, "sites": [["Bi", "4i", 0.1344, 0, 0.4855], ["Bi", "4i", 0.3228, 0, 0.7698], ["Bi", "4i", 0.447, 0, 0.2903], ["In", "2a", 0, 0, 0], ["In", "2c", 0, 0, 0.5], ["In", "4i", 0.0699, 0, 0.22], ["In", "4i", 0.2179, 0, 0.9161], ["In", "4i", 0.3264, 0, 0.2799], ["In", "4i", 0.4022, 0, 0.0058], ["S", "4i", 0.0057, 0, 0.3186], ["S", "4i", 0.0621, 0, 0.9013], ["S", "4i", 0.1144, 0, 0.6816], ["S", "4i", 0.1251, 0, 0.1028], ["S", "4i", 0.1931, 0, 0.3483], ["S", "4i", 0.2217, 0, 0.7372], ["S", "4i", 0.2277, 0, 0.0902], ["S", "4i", 0.3185, 0, 0.459], ["S", "4i", 0.3376, 0, 0.1016], ["S", "4i", 0.397, 0, 0.6897], ["S", "4i", 0.4473, 0, 0.473], ["S", "4i", 0.4661, 0, 0.8947]], "relaxed_in": "r²SCAN", "starting_structure": "a calculated one from the Materials Project"}, "values": {"host_band_gap_eV": 2.09, "stable_charges": [1, -1], "transition_levels": [{"charges": "+1/-1", "above_valence_band_eV": 0.86, "below_conduction_band_eV": 1.24}], "formation_energy_with_fermi_level_at_valence_band_top_eV": {"+1": -0.3, "0": 0.69, "-1": 1.42}, "formation_energy_with_fermi_level_in_mid_gap_eV": 0.37, "growth_for_these_energies": {"favours_the_defect": "most", "chemical_potentials_from_elements_at_0_K_eV": {"Sn": -0.48, "Bi": -0.36}, "in_equilibrium_with": ["the phases into which the crystal would decompose, in its place", "solid In₂S₃ from the Materials Project", "solid BiInS₃ (structure by analogy)", "solid Sn₂S₃ from the Materials Project"]}, "capture_of_a_carrier": {"charge_before": 0, "captures": "electron", "zero_phonon_line_eV": 1.36, "relaxation_energy_eV": 0.52, "mean_phonon_energy_meV": 24, "huang_rhys_factor": 21.3, "classical_barrier_to_nonradiative_capture_eV": 0.34, "emission_peak_if_radiative_eV": 0.84, "emission_width_at_300_K_eV": 0.4}}, "ground_state": {"method": "r²SCAN", "program": "our DFT code", "energy_above_hull_meV_per_atom": 10, "magnetic_order": "none"}, "notes_on_the_results": {"notes": ["Charges from +1 to −1 were calculated, in a supercell of 120 atoms whose images lie 11.7 Å apart. There, at one mean-value k-point, away from Γ, VASP relaxed eleven defect structures with PBEsol, and then, with r²SCAN, the best at each charge that the defect held. A relaxation stops, often at its first step in the second functional, once it is predicted to gain under 4 meV more in the first or 8 meV in the second, and that gain is counted. One that runs out of steps may have up to 50 meV left. The size correction (after Kumagai and Oba) uses a static permittivity of 28 to 63 by axis. Of three sites it is on the one that is lowest at a charge of −1, by 0.18 and 0.29 eV in PBEsol. Its other charges were started only there, and on another site its levels may differ. Of the six sites that Bi has, only three were calculated.", "Aligned by the mean electrostatic potential, HSE06's valence-band top lies 0.33 eV below r²SCAN's, and its conduction-band bottom 0.12 eV above r²SCAN's, whose gap is 1.65 eV with the supercell's settings. These values leave out spin–orbit coupling, which narrows the ground state's gap by 0.12 eV. Unless it is said below, a deep level stays put while those edges move, so its depth changes by that edge's shift.", "The level (+1/−1) takes more than one electron at once (negative U), and there the charge 0 lies 0.13 eV higher.", "At a charge of −1, it has 5 S at 2.67 to 2.97 Å, where Bi had 5 S at 2.64 to 2.86 Å. At a charge of +1, it has 5 S at 2.42 to 2.61 Å, where Bi had 5 S at 2.64 to 2.86 Å, and lies 0.6 Å off the site.", "These energies put the crystal 10 meV per atom above its competing phases of other formulas, which is within the functional's error, so it is taken as level with them, which narrows the chemical potentials' range or fixes them.", "At a charge of 0 the defect can capture an electron from the conduction-band bottom, which frees 1.36 eV. The atoms then move, by 4.5 amu^½ Å in mass-weighted distance, and give 0.52 eV to phonons, so the emission peaks at 0.84 eV. Of that relaxation, 0.12 eV is the correction for the cell's size, mostly for the ions' polarisation beyond it. The motion and its forces are only those within the cell. By the forces that set off that motion, the phonons' mean energy is 24 meV, and so the Huang–Rhys factor is 21. That makes the band 0.26 eV wide at half its height in the cold, and 0.40 eV at 300 K. The two states' parabolas cross 0.34 eV up, which is the classical barrier to capture without light. Any error in HSE06's gap passes into these energies. This capture is at the level (0/−1), 0.73 eV above the valence-band top and 1.36 eV below the conduction-band bottom. That isn't among the levels above, since the state at a charge of 0 misses being stable by 0.13 eV where it comes nearest. In that state, with one unpaired electron and 33% of the atoms' spin on one Sn, it has 5 S at 2.54 to 2.73 Å, where Bi had 5 S at 2.64 to 2.86 Å. Stiff modes rule the phonons' mean energy, so the Huang–Rhys factor is a lower bound. In our tests in GaN, this method's emission peaks were 0.15 to 0.9 eV too low.", "With the Fermi level less than 0.30 eV above the valence-band top, or less than 0.67 eV below the conduction-band bottom, its energy is below zero, so it would form until it had pushed the Fermi level back.", "The remaining notes are on the crystal's structure and ground state.", "The crystal's relaxation began in space group P1 with 40 atoms in the primitive cell, and ended within 0.03 Å of the higher symmetry of space group C2/m.", "The ground state's band edges weren't searched for again with spin–orbit coupling, so its gap with that may be too wide.", "Spin–orbit coupling narrows the gap in r²SCAN little, if at all. In our tests on such compounds of Pb, Bi or Po, that gap was typically 20 to 30% narrower than HSE06's, which may itself be too wide."], "on_the_method": {"known_error": "Twenty donors' levels were 0.15 eV from measured ones on average, but the seven deeper than 0.1 eV were 0.4 off and the worst 1.4; formation energies were 0.5 eV off for Schottky and Frenkel pairs, nearly all in halides, and a like calculation of neutral oxygen vacancies was 0.8 eV off."}}, "run_times": {"this_property": ["Our DFT code, r²SCAN single point, 2 runs (40 atoms): 12 s (10 k-points) and 76 s (48 k-points) on 16 vCPUs (Intel Xeon).", "Our DFT code, HSE06 single point with band energies (40 atoms, 6 k-points, bands at 4 k-points): 5.5 min on 32 vCPUs (Intel Xeon).", "Our DFT code, r²SCAN single point with band energies (40 atoms, 20 k-points, bands at 4 k-points): 17 s on 16 vCPUs (AMD EPYC).", "Our DFT code, r²SCAN DFPT Γ-point phonons, permittivity and Born charges with their ground state (40 atoms, 20 k-points, further k-points of its own for the field's response): 21 min on 16 vCPUs (Intel Xeon).", "Our DFT code, r²SCAN DFPT Γ-point phonons with their ground state (40 atoms, 64 k-points): 74 min on 16 vCPUs (Intel Xeon).", "pydefect, finite-size charge corrections, 19 runs: 2 to 5 s each on 4 vCPUs (AMD EPYC), summing to 66 s.", "Its runs, timed or not, include those on the perfect crystal, and any on an element, but not those behind its hull of competing phases."]}}